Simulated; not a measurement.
{"formula": "NaIrF5", "space_group": "C2/c", "property": "magnetic ordering temperature, exchange couplings and magnons", "method": {"name": "r²SCAN fit to collinear orders' energies, with a classical Monte Carlo", "program": "The DFT code and UppASD 6.0.2", "known_error": "On insulators in our tests, it came within a quarter of the measured ordering temperature for 8 of 17, and was mostly too high."}, "notes": ["These values belong to the calculated collinear order, which may well not be the real one, and another order would have others.", "The couplings are from the energies of collinear orders, with the relaxed crystal held. 15 runs were made, in cells of up to 28 atoms. The k-meshes have 50 to 100 points.", "The model leaves out anisotropy, which can hold a collinear order against a small gain.", "The Curie–Weiss temperature is much rougher than an ordering temperature, and can have the wrong sign where couplings compete.", "A coupling's neighbours are the number of such pairs that an atom of its first site has, on average.", "With the same couplings, quantum spins S would have mean-field and Curie–Weiss temperatures (S + 1)/S times as large as these classical ones.", "The values leave out spin–orbit coupling.", "The remaining notes are on the crystal's structure and ground state.", "With spin–orbit coupling a gap in r²SCAN is usually too narrow, so it needn't be nearer the real one than the gap without.", "The magnetic orders were compared without spin–orbit coupling, which is strong on Ir, and can change which is lowest.", "r²SCAN can choose the wrong magnetic order, or give one to a crystal that really has none."], "caution": "Some of these results are doubtful; see the notes after them.", "values": {"neel_temperature_K": null, "mean_field_temperature_K": null, "curie_weiss_temperature_K": -3.7, "model_keeps_the_order": false, "magnon_bandwidth_meV": null, "mean_spins_with_what_they_induce_μB": {"Ir": 1.0}, "chief_couplings": [{"pair": "Ir–Ir", "distance_Å": 3.75, "neighbours": 2, "spins": "opposed", "J_meV": -0.2}, {"pair": "Ir–Ir", "distance_Å": 5.62, "neighbours": 2, "spins": "parallel", "J_meV": -0.22}, {"pair": "Ir–Ir", "distance_Å": 5.62, "neighbours": 2, "spins": "parallel", "J_meV": 0.05}, {"pair": "Ir–Ir", "distance_Å": 5.62, "neighbours": 4, "spins": "opposed", "J_meV": -0.04}, {"pair": "Ir–Ir", "distance_Å": 6.65, "neighbours": 2, "spins": "parallel", "J_meV": -0.01}, {"pair": "Ir–Ir", "distance_Å": 7.51, "neighbours": 2, "spins": "parallel", "J_meV": -0.01}]}, "structure": {"cell": {"a": 9.055, "b": 6.647, "c": 7.51, "beta": 114.49}, "sites": [["Na", "4e", 0, 0.4686, 0.25], ["Ir", "4a", 0, 0, 0], ["F", "4e", 0, 0.1041, 0.25], ["F", "8f", 0.0221, 0.2836, 0.9672], ["F", "8f", 0.2301, 0.0304, 0.6249]], "relaxed_in": "r²SCAN", "starting_structure": "a calculated one from the Alexandria database"}, "ground_state": {"method": "r²SCAN", "program": "dft", "energy_above_hull_meV_per_atom": 6, "magnetic_order": "antiferromagnetic", "kind_of_order_is_decided_in_this_method": false}, "notes_on_the_results": {"notes": ["Some of its fitted couplings may be false, so none of these values can be relied on.", "They are fitted to E = −Σ J e·e over pairs of unit vectors, so a positive J favours parallel spins. There are 6 couplings, out to 7.5 Å, which take in those of longer bonds. The fit misses the energies by 0.00 meV per spin, where those energies span 0.75 meV per spin. One of the orders lies 0.18 meV per spin below the calculated order.", "All of one atom's couplings add up to: Ir +0.18 meV. In such a sum each counts as positive where it favours this order. In the model, parallel spins lie 0.57 meV per spin above this order, with the structure held.", "Cooled in UppASD, the model ends in a spiral or canted state, 0.24 meV per spin below this order. That gain is 72.8% of the cooled state's energy. In that state the Ir–Ir pairs at 5.62 Å that are parallel in this order have a mean cosine of 0.00, and the Ir–Ir pairs at 5.62 Å that are opposed in this order have a mean cosine of 0.00.", "In a classical Monte Carlo (UppASD) the cooled state orders at 1.1 K, against 2.5 K in mean field. Since that state isn't the collinear order that was calculated, neither of its temperatures is given as a value.", "The fit has strong couplings of opposite signs at about 5.6 Å. They may stand in for a longer bond that it lacks, in which case its ordering temperature and magnons may be far off.", "The remaining notes are on the crystal's structure and ground state.", "The crystal lies 6 meV per atom above another structure of this formula, one built by analogy with a form of AgCoF₅, in space group C2/c too but with its atoms arranged differently.", "The magnetic order is undecided, since the lowest states are too close to rank with confidence.", "The gap depends on the order: in r²SCAN and on the same k-points, another state, with a net moment of 1.0 μB per formula unit, has a gap that is 0.14 eV narrower.", "Without a U, the gap in r²SCAN of a compound with moments on an open d shell can be several times too narrow."]}, "run_times": {"this_property": ["r²SCAN single point, 15 runs (spin-polarised): from 9 s (14 atoms, 100 k-points) to 39 s (28 atoms, 60 k-points) on 16 vCPUs (Intel Xeon), summing to 4.7 min.", "UppASD, classical Heisenberg Monte Carlo temperature scan with the model's ground state (2 spins and 14 couplings per cell, supercells of some thousands of spins): 19 s on 16 vCPUs (Intel Xeon).", "Together these used 81 vCPU-minutes."]}}